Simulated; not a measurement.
{"formula": "SrLa5", "space_group": "P4/mmm", "property": "Bader charges", "method": {"name": "r²SCAN, with Bader's analysis of the density", "program": "our DFT code", "known_error": "In our tests on over 100 crystals, our DFT code's and VASP's mean charges of an element differed by 0.01 e in the median, and by about 0.3 e at most, in perchlorates, where our DFT code's match a calculation with all the electrons."}, "notes": ["Sites are numbered by element in the order of the structure's list, and are given only where an element's atoms differ by 0.05 e or more.", "A Bader charge is not an oxidation state: in a salt it's usually smaller, and in an alloy it also counts how the atoms share the space.", "Our own script averages the atoms' charges, and gives any maximum of the density on a bond between two like atoms of a non-metal or metalloid to those atoms.", "The remaining notes are on the crystal's structure and ground state.", "r²SCAN can give a metal moments that are too large, or that the real one lacks, and can choose the wrong order."], "caution": "Some of these results are doubtful; see the notes after them.", "values": {"mean_charges_e": null}, "structure": {"cell": {"a": 3.814, "c": 17.013}, "sites": [["Sr", "1a", 0, 0, 0], ["La", "1d", 0.5, 0.5, 0.5], ["La", "2g", 0, 0, 0.3446], ["La", "2h", 0.5, 0.5, 0.1939]], "relaxed_in": "r²SCAN", "starting_structure": "a calculated one from the Alexandria database"}, "ground_state": {"method": "r²SCAN", "program": "our DFT code", "energy_above_hull_meV_per_atom": 15, "magnetic_order": "antiferromagnetic"}, "notes_on_the_results": {"notes": ["A run for this analysis departs from the ground state's: the energy differs by over 25 meV per atom and a moment differs by 0.53 μB. So one of the two isn't converged, or they are in different states. For that reason its figures, which follow, don't count as the crystal's values.", "Bader charges, in e, as each element's mean: La −0.12.", "The density has maxima away from the nuclei, whose 0.17 electrons per formula unit belong to no atom.", "Some are so faint that a small change of the density could remove them. Sr has +0.77 e with them and about +0.66 without, so its charge is not settled.", "Where an element's atoms differ, their charges by site are: La1 +0.02, La2 +0.00 and La3 −0.31.", "The atoms' regions have mean volumes, in Å³, of: Sr 32.8 and La 42.3."]}, "run_times": {"this_property": ["Our DFT code, r²SCAN single point with Bader charges, 2 runs (6 atoms, 324 k-points, spin-polarised): 2.5 min each on 4 vCPUs (AMD EPYC)."]}}